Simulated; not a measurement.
{"formula": "Bi2SeS2", "space_group": "R-3m", "property": "effective masses", "method": {"name": "r²SCAN+rVV10 without spin–orbit coupling or phonons, as the bare bands' conductivity masses, averaged over each edge's carriers at 300 K", "program": "The DFT code and BoltzTraP2 26.3.1", "known_error": "In our tests on two lead chalcogenides, of whose gaps spin–orbit coupling takes much, masses without it were about four times the measured ones or more."}, "notes": ["A carrier's mass is the harmonic mean over directions.", "The distance to the next band is the least at one k-point, among the states within 0.1 eV of the edge.", "The remaining notes are on the crystal's structure and ground state.", "The ground state's two gaps alone don't show whether spin–orbit coupling has inverted the bands.", "Without spin–orbit coupling, the gap in r²SCAN+rVV10 of a compound of Pb, Bi or Po can be far wider than the real one, as it is in PbTe and Bi₂Te₃.", "With spin–orbit coupling a gap in r²SCAN+rVV10 is usually too narrow, unless the bands are inverted, so it needn't be nearer the real one than the gap without."], "caution": "Some of these results are doubtful; see the notes after them.", "structure": {"cell": {"a": 4.065, "c": 28.453}, "sites": [["Bi", "6c", 0, 0, 0.4027], ["Se", "3a", 0, 0, 0], ["S", "6c", 0, 0, 0.2147]], "relaxed_in": "r²SCAN+rVV10", "starting_structure": "a calculated one from the Alexandria database"}, "values": {"electron_mass_mₑ": 0.23, "electron_masses_by_direction_mₑ": {"in the ab plane": 0.16, "along c": 22}, "electron_density_of_states_mass_mₑ": 0.54, "effective_density_of_conduction_states_at_300_K_per_cm3": 9.9e+18, "conduction_bottom_at": "Γ", "distance_to_the_next_conduction_band_eV": 1.0, "hole_mass_mₑ": 0.89, "hole_masses_by_direction_mₑ": {"in the ab plane": 0.71, "along c": 1.8}, "hole_density_of_states_mass_mₑ": 1.1, "effective_density_of_valence_states_at_300_K_per_cm3": 3.1e+19, "valence_top_at": "Γ", "distance_to_the_next_valence_band_eV": 0.43}, "ground_state": {"method": "r²SCAN+rVV10", "program": "dft", "energy_above_hull_meV_per_atom": 42, "magnetic_order": "none"}, "notes_on_the_results": {"notes": ["Spin–orbit coupling, which is left out, takes much of HSE06's gap, so the real masses may be far from these, and even several times lighter."]}, "run_times": {"this_property": ["r²SCAN+rVV10 single point with band energies, 2 runs (5 atoms, 100 k-points): 8 s (bands at 49 k-points) and 14 s (bands at 157 k-points) on 4 vCPUs (AMD EPYC).", "r²SCAN+rVV10 single point with band energies, 4 runs (5 atoms, 100 k-points): from 5 s (bands at 254 k-points) to 6 s (bands at 320 k-points) on 16 vCPUs (AMD EPYC), summing to 23 s.", "BoltzTraP2, band interpolation and Boltzmann transport (5 atoms, 3 bands, 698 irreducible k-points): 38 s on 4 vCPUs (AMD EPYC).", "Together these used 10 vCPU-minutes."]}}